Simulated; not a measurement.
{"film": "amorphous InGaZnO₄ of low density (4.75 g/cm³)", "defect": "an oxygen vacancy", "method": "Plane-wave PAW DFT in VASP 6.6.1, with the potentials In_d, Ga_d_GW, Zn, O and H, at 450 eV, in a periodic amorphous cell of about 72 metal atoms, made self-consistent at the one k-point (¼, ¼, ¼). Each run begins with a rough one in PBEsol, which in a charged cell gives a BRMIX warning, as it starts from neutral atoms. Every run is a single point at a structure that r²SCAN relaxed in our DFT code, in a cell that a learned potential had quenched. A defect's structure is a minimum from a search about one site. It needn't be the lowest there, nor its charge the stable one. The cell has one defect for about 100 O, and a uniform background cancels any charge. Its O are matched to the perfect film's by the least movement, which also names any vacant site, and a distance from the defect is from the nearest of that site and its H. r²SCAN and LAK are meta-GGAs, and HSE06 is a screened hybrid. A quadrupole coupling, as NMR sees it, is C_Q = eQV_zz/h, where V_zz is the largest principal value in size of the electric field gradient at the nucleus, with the atoms at rest and no spin. η is that tensor's asymmetry, from 0 to 1, and near 1 the sign of C_Q means little. Q is 2.85783 for ²H, −25.58 for ¹⁷O, 772 for ¹¹⁵In, 107 for ⁷¹Ga and 122 for ⁶⁷Zn, in mb (Pyykkö, Mol. Phys. 116, 1328, 2018), the last good to 8%. The cores are frozen, so their polarisation is left out. The atoms described are any H, any hydroxyl's O, the nearest metal to any H on metal and, where electrons are trapped, the nearby metal or pair of metals whose spheres gain most s electrons in r²SCAN. Beside an H, those must also match the metals that hold the electrons in our DFT code. If that leaves no O or no metal, the most changed one is added, which is that within 4 Å whose 1s level the defect moves most, up or down. In, Ga and Zn count as bonded to O within 2.65, 2.35 and 2.5 Å, and to H within 2.45, 2.2 and 2.25, and H to O within 1.3.", "film's_making": "The film is modelled by 8 cubic, periodic and stoichiometric cells of 168 atoms, with no surface and no hydrogen of their own. A learned potential cooled each from a melt, at 10 K/ps from 1,900 to 700 K, in a swollen box that it then released, which left it less dense, with wider voids. r²SCAN relaxed the cells to zero pressure, though a cube keeps a shear stress of about 1 GPa, and aged them: it put a vacancy (neutral, and +2) or a proton at each O, or a hydride beside each metal atom, relaxed, undid that and relaxed again, and kept any form that was over 0.04 eV lower with no O–O or metal–metal bond. A wider search can still find lower ones. A sputtered or ALD film isn't made so, and its structure may differ.", "known_errors": "Against PySCF's r²SCAN with all electrons in 11 small molecules, the gradients at In, Ga and Zn were on average 10 to 12% too small with the usual potentials, and 2 to 4% with semicore ones, which free the next s and p shells. With either they were about 4% too small at O, and 3% too large at H. In four cells of amorphous InGaZnO₄, semicore potentials raised In's by 10%, Ga's by 9% and Zn's by 4%. No value here is corrected for that. In five defects' cells with the usual potentials, a cutoff of 600 eV or four k-points moved an element's in r²SCAN by under 1% on average. No larger cell was tried, and no second code has repeated a film.", "lab_check": "Against seven measured couplings of Zn, Ga and O in crystalline oxides and hydroxides, r²SCAN's median miss was 20%, which misses our bar of 15%, LAK's 20% and HSE06's 18%. r²SCAN's were 20 to 26% too small at three Ga, 43% at the one Zn, and up to 17% too large at three O. With semicore potentials, which we tried afterwards, its median miss was 18%. We found none at In or H, or in a film.", "series": "Quadrupole couplings: oxygen vacancies in amorphous InGaZnO₄ of low density (4.75 g/cm³)", "cell": {"name": "cell 6, site 102", "atoms_with_no_defect": "In24 Ga24 Zn24 O96", "side_Å": 13.84, "film's_density_g/cm³": 4.75}, "charge": "0", "metals_about_the_vacant_site_in_the_perfect_film": "In2GaZn", "atoms_within_4_Å_of_the_defect_or_described_below,_by_their_numbers_in_this_cell,_xyz_in_Å": "the vacant site: 0.00 0.00 0.00; Zn 54: -0.57 1.21 1.27; Ga 34: 1.54 0.96 -0.59; In 1: 0.01 -1.65 1.96; In 15: -1.90 -1.34 -1.11; O 75: -1.58 2.20 -0.24; O 130: 2.17 -0.40 -1.80; O 141: -1.51 -2.35 0.69; O 72: 0.64 0.28 2.80; O 110: 1.97 -1.68 1.36; O 77: -0.49 -1.76 -2.60; Ga 40: -1.73 2.00 -2.03; O 120: 3.20 0.88 0.40; O 107: -2.17 0.66 2.48; O 154: -2.41 0.27 -2.35; Zn 65: 2.97 -1.81 -0.26; O 139: 1.82 2.53 -1.60; In 11: 2.66 0.19 2.34; O 78: -3.71 -0.79 0.09; O 122: -0.73 3.05 2.22; In 8: 1.45 -2.15 -2.94; O 73: -0.51 1.86 -3.45", "about_this_form": ["In r²SCAN this form's highest filled level lies 0.3 to 0.7 eV under the conduction edge. "], "nuclei": [{"nucleus": "¹⁷O of atom 141", "is": "the most changed O within 4 Å", "neighbours_(and_how_many_O_each_metal_has)": "Zn at 1.91 Å (3 O), In at 2.10 Å (5 O), In at 2.10 Å (4 O)", "from_the_defect_Å": 2.87, "in_the_perfect_film": "Zn at 1.90 Å (3 O), In at 2.10 Å (5 O), In at 2.10 Å (6 O)", "moved_from_there_Å": 0.19, "in_the_perfect_film_in_r²SCAN": {"C_Q_MHz": 4.98, "η": 0.71}, "C_Q_MHz": {"r²SCAN": 5.84, "LAK": 5.47, "HSE06": 6.0}, "η": {"r²SCAN": 0.38, "LAK": 0.37, "HSE06": 0.4}}, {"nucleus": "⁷¹Ga of atom 34", "is": "a metal with a share of the trapped electrons", "neighbours": "O at 1.89, 1.93 and 1.94 Å; nearest metal Zn at 2.82 Å", "from_the_defect_Å": 1.9, "in_the_perfect_film": "O at 1.85, 1.85, 1.88 and 1.88 Å; nearest metal Zn at 3.20 Å", "moved_from_there_Å": 0.26, "s_electrons_gained_in_r²SCAN": 0.11, "in_the_perfect_film_in_r²SCAN": {"C_Q_MHz": 9.9, "η": 0.74}, "C_Q_MHz": {"r²SCAN": 12.3, "LAK": -13.4, "HSE06": -13.3}, "η": {"r²SCAN": 0.92, "LAK": 0.96, "HSE06": 1.0}}], "other_atoms_within_4_Å": {"columns": "the atom (and its neighbours), its distance from the defect in Å, C_Q in MHz in the perfect film in r²SCAN, the same here in r²SCAN, LAK and HSE06, and η here in r²SCAN", "rows": ["Zn 54 (4 O, was 5 O) 1.85 17.4 15.6 16.4 16.6 0.33", "In 1 (4 O, was 5 O) 2.57 336 385 378 407 0.46", "In 15 (5 O, was 6 O) 2.57 -230 249 246 264 0.82", "O 75 (InGaZn) 2.72 -4.30 3.99 -3.72 4.24 0.98", "O 130 (In2GaZn) 2.85 3.02 2.91 2.67 3.08 0.71", "O 72 (In2Zn2) 2.89 -2.55 -2.87 -2.74 -2.75 0.61", "O 110 (In2Zn) 2.92 5.15 5.15 4.80 5.32 0.90", "O 77 (In3) 3.18 4.96 5.10 4.68 5.35 0.57", "Ga 40 (4 O) 3.33 -21.1 -20.7 -20.9 -21.9 0.22", "O 120 (InGa2) 3.35 4.15 3.27 3.13 3.31 0.52", "O 107 (InZn3) 3.36 -1.73 -2.10 -2.00 -2.26 0.04", "O 154 (In2Ga, was In3Ga) 3.37 1.33 2.13 1.94 2.21 0.70", "Zn 65 (4 O) 3.49 41.9 29.1 29.7 29.6 0.35", "O 139 (InGaZn) 3.50 5.13 4.30 4.05 4.52 0.75", "In 11 (5 O) 3.55 -143 97 97 102 0.69", "O 78 (In2Zn2) 3.79 2.29 2.60 2.37 2.76 0.39", "O 122 (In2Zn2) 3.84 2.11 2.42 2.24 2.56 0.62", "In 8 (5 O) 3.92 -224 -233 -230 -244 0.98", "O 73 (InGaZn2) 3.96 -2.87 -2.71 -2.60 -2.75 0.25"]}, "run_times": ["r²SCAN ground state, with core levels and field gradients, in VASP, 2 runs (167 to 168 atoms): 941 to 1,453 s each on 16 vCPUs (AMD EPYC, Intel Xeon).", "LAK ground state, with core levels and field gradients, in VASP (167 atoms): 761 s on 16 vCPUs (AMD EPYC).", "HSE06 ground state, with core levels and field gradients, in VASP (167 atoms): 2,610 s on 16 vCPUs (Intel Xeon)."]}